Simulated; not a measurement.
{"formula": "AcInIO6", "space_group": "P312", "property": "Bader charges", "method": {"name": "r²SCAN, with Bader's analysis of the density", "program": "our DFT code", "known_error": "In our tests on over 100 crystals, our DFT code's and VASP's mean charges of an element differed by 0.01 e in the median, and by about 0.3 e at most, in perchlorates, where our DFT code's match a calculation with all the electrons."}, "notes": ["A Bader charge is not an oxidation state: in a salt it's usually smaller, and in an alloy it also counts how the atoms share the space.", "Our own script averages the atoms' charges, and gives any maximum of the density on a bond between two like atoms of a non-metal or metalloid to those atoms.", "Electrons between the atoms, as in an electride, count as an atom's unless the density has a maximum there.", "The values leave out spin–orbit coupling.", "The remaining notes are on the crystal's structure and ground state.", "Without a U, r²SCAN can turn an insulating oxide or halide with moments into a metal.", "r²SCAN can give a metal moments that are too large, or that the real one lacks, and can choose the wrong order."], "caution": "The crystal's structure or ground state is in some doubt; see the notes after the results.", "structure": {"cell": {"a": 5.509, "c": 5.343}, "sites": [["In", "1a", 0, 0, 0], ["Ac", "1d", "1/3", "2/3", 0.5], ["I", "1e", "2/3", "1/3", 0], ["O", "6l", 0.3554, 0.0464, 0.787]], "relaxed_in": "r²SCAN", "starting_structure": "a calculated one from the Alexandria database"}, "values": {"mean_charges_e": {"In": 1.98, "Ac": 2.42, "I": 2.98, "O": -1.23}, "mean_basin_volumes_Å3": {"In": 11.8, "Ac": 23.3, "I": 11.0, "O": 15.7}}, "ground_state": {"method": "r²SCAN", "program": "our DFT code", "energy_above_hull_meV_per_atom": 93, "magnetic_order": "ferromagnetic", "kind_of_order_is_decided_in_this_method": false}, "notes_on_the_results": {"notes": ["The remaining notes are on the crystal's structure and ground state.", "The magnetic order is undecided, since a rougher run with opposed spins, which are slight within the atomic spheres, ended near or below parallel spins and wasn't followed up.", "Spin–orbit coupling takes the ground state's density of states at the Fermi level from 0.07 to 0.00 per eV per atom."]}, "run_times": {"this_property": ["Our DFT code, r²SCAN single point with Bader charges (9 atoms, 9×9×9 k-mesh, spin-polarised): 55 s on 16 vCPUs (Intel Xeon)."]}}